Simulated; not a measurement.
{"formula": "CdSnF6", "space_group": "R-3", "property": "point defect", "of": {"defect": "interstitial H"}, "method": {"name": "HSE06 supercell at one k-point, with the atoms held where r²SCAN left them after a search in PBEsol, and corrected for its size", "program": "VASP 6.6.1, with our DFT code for the band gap and the permittivities, and pydefect 0.10.1 for the correction"}, "notes": ["Charges from +1 to −1 were calculated, in a supercell of 48 atoms whose images lie 9.5 Å apart. There, at one mean-value k-point, away from Γ, VASP relaxed ten defect structures with PBEsol, and then, with r²SCAN, the best at each charge that the defect held. A relaxation stops, often at its first step in the second functional, once it is predicted to gain under 4 meV more in the first or 8 meV in the second, and that gain is counted. One that runs out of steps may have up to 50 meV left. The size correction (after Kumagai and Oba) uses a static permittivity of 5.4 to 6.0 by axis.", "VASP then ran HSE06 on three of the defect's structures and on the perfect cell, with the atoms held. Those are the states that were stable in r²SCAN or might become so, and the hybrid hasn't tested any other charge. The valence-band top is the perfect cell's highest level, moved by r²SCAN's step from its k-point to the true top, and the gap of 6.3 eV is HSE06's by our DFT code. These values leave out spin–orbit coupling, which hardly changes the ground state's gap.", "Only its likeliest places were calculated, so a lower one may have been missed. Only the nearest neighbours are listed, so longer bonds may be left out.", "The remaining notes are on the crystal's structure and ground state.", "The gap of a halide in r²SCAN is typically 25 to 35% too narrow, by our tests."], "caution": "Some of these results are doubtful; see the notes after them.", "structure": {"cell": {"a": 5.287, "c": 14.849}, "sites": [["Cd", "3a", 0, 0, 0], ["Sn", "3b", 0, 0, 0.5], ["F", "18f", 0.0158, 0.3109, 0.5775]], "relaxed_in": "r²SCAN", "starting_structure": "a calculated one from the Materials Project"}, "values": {"host_band_gap_eV": 6.25, "stable_charges": null, "transition_levels": [{"charges": "+1/-1", "above_valence_band_eV": null, "below_conduction_band_eV": null}]}, "ground_state": {"method": "r²SCAN", "program": "our DFT code", "energy_above_hull_meV_per_atom": 0, "magnetic_order": "none"}, "notes_on_the_results": {"notes": ["As the Fermi level rises through the gap, the defect's charge seems to go from +1 to −1. (+1/−1) isn't settled: at a charge of 0, the study in r²SCAN, with self-interaction taken out, traps its electron, and the hybrid binds it less than that study does, and by under 0.6 eV if at all, on a structure from that study. Whatever that state's energy, the charges +1 and −1 cross 5.78 eV above the valence-band top and 0.47 eV below the conduction-band bottom, so the donor level is at least that deep. The charge of −1 may not be stable at all, since the state at a charge of 0 may lie lower.", "Counting from the valence-band top, the study from r²SCAN's energies, in the same gap, has (+1/0) at 4.77 eV. That study's energy at a charge of 0 isn't plain r²SCAN's, whose self-interaction tends to spread a carrier. The trapped electron's energy is taken from its orbital, as calculated in the same structure without that carrier. Not all of that study's levels are settled.", "At a charge of +1, it has 2 F at 1.17 Å. At a charge of −1, it has 1 Sn at 1.74 Å and 1 Cd at 1.96 Å, and one F atom has moved 1.2 Å away from it.", "With self-interaction taken out, the study in r²SCAN traps an electron 1.49 eV from the conduction-band bottom, at a charge of 0. Methods can differ by half an eV or more on such a carrier, even on one structure.", "These further numbers aren't settled. A state at a charge of 0 isn't counted, since a carrier is bound less than in r²SCAN with its self-interaction taken out. If it is counted, then by HSE06's own states, at +1, 0 and −1, the metastable (+1/0) lies 0.35 eV below the conduction-band bottom.", "No starting structure put a second electron into the first one's distortion, so a state with two may lie lower than any here, which would deepen its level or add one.", "HSE06 often makes so wide a gap too narrow, by a few tenths of an eV or, in the widest, by over 2 eV, so levels may lie further from one edge or both than is given, and one just inside the true gap may be missed."], "on_the_method": {"known_error": "This sort of defect wasn't checked systematically, but donors' levels deeper than 0.1 eV were 0.3 eV from measured ones on average, and anion vacancies' 0.5 eV."}}, "run_times": {"this_property": ["Our DFT code, r²SCAN single point (8 atoms, 98 k-points): 4 s on 4 vCPUs (AMD EPYC 9R45).", "Our DFT code, HSE06 single point with band energies (8 atoms, 50 k-points, bands at 1 k-point): 19 s on 16 vCPUs (AMD EPYC).", "Our DFT code, r²SCAN single point with band energies (8 atoms, 196 k-points, bands at 4 k-points): 7 s on 4 vCPUs (Intel Xeon).", "Our DFT code, r²SCAN DFPT Γ-point phonons, permittivity and Born charges with their ground state (8 atoms, 98 k-points, further k-points of its own for the field's response): 18 s on 16 vCPUs (AMD EPYC).", "pydefect, finite-size charge corrections, 16 runs: 2 to 3 s each on 4 vCPUs (AMD EPYC), summing to 41 s.", "Its runs, timed or not, include those on the perfect crystal, and the semilocal search for the defect's structures."]}}